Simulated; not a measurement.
{"formula": "ScTa2Fe3", "space_group": "P4/mmm", "property": "magnetocrystalline anisotropy and orbital moments", "method": {"name": "r²SCAN with spin–orbit coupling, in the projected form, by second variation, summed by tetrahedra", "program": "dft", "known_error": "On 20 ferromagnetic metals in our tests, given their measured structures and orders, it had the measured easy direction for 16 and the anisotropy constant within a factor of two for 10, but another order can reverse its sign. r²SCAN has no unique form for spins that can tilt. On 60 random magnets with small cells, in the DFT code but with smearing, older PAW data and coarser k-meshes, the spin–orbit part in its multicollinear form, which we trust less, differed from the projected form's by a median of 21%, and had the other sign for 6. In the projected form, second variation came within 10% of self-consistent runs for 56 of the 58 of those that had both."}, "notes": ["In the calculated order, spins are parallel out to 2.95 Å, and opposed in half of the Fe1–Fe1 pairs at 3.06 Å and in half of the Fe2–Fe2 pairs at 3.06 Å. An element's sites are numbered as they come in the structure. The real crystal's pattern can be another.", "With so heavy an element, second variation can be a third off a self-consistent result.", "The anisotropy is for 0 K, and includes the dipolar energy. We haven't tested the orbital moments against measurements.", "The remaining notes are on the crystal's structure and ground state.", "r²SCAN puts the magnetic metals Cr, Fe and Co too low in energy beside many of their compounds, so one that has been made can seem unstable, most of all where that element is among its competing phases.", "r²SCAN can give a metal moments that are too large, or that the real one lacks, and can choose the wrong order."], "caution": "The crystal's structure or ground state is in some doubt; see the notes after the results.", "values": {"anisotropy_constant_MJ_per_m3": 2.86, "anisotropy_energy_meV_per_magnetic_atom": 0.52, "easy_axis": "b", "hard_axis": "a", "direction_is_clear_of_the_k_point_error": true, "orbital_moments_μB": {"spins along b": {"Fe1": 0.044, "Fe2": 0.03}, "spins along c": {"Fe1": 0.023, "Fe2": 0.028}}}, "structure": {"cell": {"a": 3.055, "c": 9.435}, "sites": [["Sc", "1a", 0, 0, 0], ["Ta", "2g", 0, 0, 0.3338], ["Fe", "1d", 0.5, 0.5, 0.5], ["Fe", "2h", 0.5, 0.5, 0.1868]], "relaxed_in": "r²SCAN", "starting_structure": "a calculated one from the Alexandria database"}, "ground_state": {"method": "r²SCAN", "program": "dft", "energy_above_hull_meV_per_atom": 75, "magnetic_order": "antiferromagnetic"}, "notes_on_the_results": {"notes": ["Spin–orbit coupling is added to the collinear state by second variation. In r²SCAN the spin moments within atomic spheres are Fe1 ±1.42, Fe2 ±1.36 μB.", "The easiest direction is b. Spins along c cost 0.52 meV per magnetic atom more, and along a, the hardest, 0.56. The barrier between the first two is K = 2.86 MJ/m³, to within about 0.09 from the k-points and how they are summed. The order has less symmetry than the crystal, and this is for the domain whose spins are reversed by the shortest step along b and kept by that along a.", "In meV per magnetic atom, the energy along c less that along b is made of +0.57 from spin–orbit coupling in second variation with smearing, −0.03 from removing the smearing and −0.02 from the dipolar fields between the atoms (without a sample's shape). Half the change in each element's spin–orbit energy is Sc +0.00, Ta +0.63, Fe −0.11. That splits what two elements cause together equally between them, and would add up to the first part if second order were exact.", "Orbital moments are means over a site's atoms, projected on orthogonalised (Löwdin) atomic orbitals, in second variation, and positive where parallel to the atom's spin.", "The dipolar part is summed over the spin density of the run without spin–orbit coupling. It leaves out each atom's field on itself, taking an atom to be all the points that lie nearest to it.", "In its projected form, r²SCAN sees the spin density only along the direction that is being tested, so a tilt of the spins away from that direction has no exchange field.", "The finest k-mesh has 1,728 points. The directions' energies are summed on it by tetrahedra, which have no smearing but converge more slowly with the k-mesh. The density, the spin and orbital moments and the elements' shares have a Gaussian smearing of 0.1 eV. The PAW data and the cutoff, of 561 eV, are the defaults of the DFT code.", "The remaining notes are on the crystal's structure and ground state.", "In its magnetic order, a distortion strains the crystal by up to 1.0%, which is averaged out in the structure that is given."]}, "run_times": {"this_property": ["r²SCAN single point (12 atoms, 216 k-points, spin-polarised): 44 s on 8 vCPUs (Intel Xeon).", "NumPy and SciPy, dipolar sum over the spin density: 7 s on 8 vCPUs (Intel Xeon).", "r²SCAN single point with force-theorem magnetic anisotropy, continued from the converged state (12 atoms, 216 k-points, 1,728-point k-mesh for the non-self-consistent bands, spin-polarised): 5.9 min on 8 vCPUs (Intel Xeon).", "Together these used 54 vCPU-minutes."]}}